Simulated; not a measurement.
{"formula": "BaAu2Te2S6", "space_group": "P-1", "property": "phonon spectrum", "method": {"name": "harmonic phonons by finite displacements in r²SCAN+rVV10", "program": "Our DFT code for the forces and phonopy 4.13 for the interpolation, with our own scripts for the force constants and sums", "known_error": "In our tests of r²SCAN, 11 of 136 crystals with a measured structure had an imaginary mode, and in 7 crystals whose lowest mode was at 20i to 73i cm⁻¹, VASP's lay within 9 cm⁻¹ of it."}, "notes": ["The LO–TO splitting is from Born charges and ε∞ found by perturbation theory in our DFT code with r²SCAN.", "The optical frequencies at Γ are without the shift of the longitudinal modes.", "The zone's boundary is listed only where a wave doubles the cell.", "A negative frequency is an imaginary one.", "Wavevectors q are in the reciprocal axes of the conventional cell.", "The values leave out spin–orbit coupling.", "The remaining notes are on the crystal's structure and ground state.", "The gap in r²SCAN+rVV10 is typically 20 to 30% too narrow, by our tests.", "With spin–orbit coupling a gap in r²SCAN+rVV10 is usually too narrow, so it needn't be nearer the real one than the gap without."], "caution": "Some of these results are doubtful; see the notes after them.", "structure": {"cell": {"a": 7.32, "b": 7.456, "c": 8.05, "alpha": 118.72, "beta": 86.32, "gamma": 117.21}, "sites": [["Ba", "1a", 0, 0, 0], ["Au", "2i", 0.2185, 0.8726, 0.5174], ["Te", "2i", 0.3414, 0.668, 0.0339], ["S", "2i", 0.0911, 0.7912, 0.2236], ["S", "2i", 0.3607, 0.9295, 0.793], ["S", "2i", 0.3901, 0.5145, 0.2116]], "relaxed_in": "r²SCAN+rVV10", "starting_structure": "a calculated one from the Alexandria database"}, "values": {"has_imaginary_modes": null, "highest_frequency_cm-1": 380, "optical_frequencies_at_gamma_cm-1": [19, 40, 44, 55, 65, 68, 84, 86, 89, 105, 110, 115, 134, 139, 161, 167, 175, 183, 186, 189, 240, 254, 277, 281, 350, 351, 352, 362, 364, 365], "highest_longitudinal_frequency_at_gamma_cm-1": 380, "frequencies_at_zone_boundary_cm-1": {"q = (0, 0, 1/2)": [-8, 10, 17, 38, 40, 46, 49, 52, 60, 83, 97, 102, 103, 107, 113, 135, 138, 162, 166, 175, 182, 183, 194, 242, 249, 279, 283, 347, 354, 356, 361, 363, 367], "q = (1/2, 1/2, 1/2)": [8, 29, 31, 41, 46, 46, 51, 62, 66, 69, 79, 92, 102, 105, 105, 137, 145, 166, 171, 177, 179, 190, 195, 245, 247, 276, 291, 349, 351, 358, 361, 362, 372], "q = (0, 1/2, 0)": [12, 26, 32, 35, 41, 50, 50, 64, 66, 70, 81, 88, 94, 114, 120, 138, 142, 163, 168, 176, 183, 186, 195, 241, 246, 288, 288, 350, 351, 354, 358, 364, 373], "q = (0, 1/2, 1/2)": [14, 21, 36, 36, 45, 49, 53, 59, 66, 75, 82, 90, 95, 107, 122, 134, 147, 163, 170, 176, 183, 187, 189, 241, 252, 280, 290, 346, 353, 356, 358, 363, 374], "q = (1/2, 0, 1/2)": [15, 28, 35, 38, 41, 49, 49, 63, 66, 71, 83, 90, 94, 104, 126, 134, 144, 167, 172, 177, 177, 190, 191, 248, 256, 281, 287, 348, 350, 357, 359, 362, 369], "q = (1/2, 0, 0)": [17, 24, 30, 37, 44, 44, 49, 59, 60, 79, 81, 94, 97, 108, 112, 139, 141, 167, 171, 175, 177, 193, 196, 247, 254, 283, 290, 350, 352, 354, 360, 363, 368], "q = (1/2, 1/2, 0)": [19, 23, 28, 37, 39, 42, 43, 61, 67, 75, 82, 85, 99, 110, 125, 138, 139, 165, 176, 177, 184, 189, 190, 247, 254, 277, 291, 351, 351, 353, 361, 362, 374]}, "dispersion_cm-1": {"(ζ, 0, 0)": {"ζ = 0": [0, 0, 0, 20, 40, 45, 55, 68, 71, 84, 86, 89, 105, 110, 120, 135, 139, 167, 175, 175, 183, 186, 193, 254, 260, 281, 293, 350, 351, 355, 362, 365, 365], "ζ = 1/4*": [8, 18, 26, 29, 42, 44, 53, 62, 70, 78, 84, 93, 97, 106, 117, 139, 142, 167, 172, 175, 181, 188, 195, 249, 256, 284, 292, 350, 352, 354, 361, 364, 367], "ζ = 1/2": [17, 24, 30, 37, 44, 44, 49, 59, 60, 79, 81, 94, 97, 108, 112, 139, 141, 167, 171, 175, 177, 193, 196, 247, 254, 283, 290, 350, 352, 354, 360, 363, 368]}, "(0, ζ, 0)": {"ζ = 0": [0, 0, 0, 22, 40, 45, 56, 66, 68, 85, 86, 89, 105, 110, 116, 138, 139, 161, 167, 175, 183, 188, 199, 240, 254, 281, 298, 350, 351, 354, 362, 365, 369], "ζ = 1/4*": [10, 17, 26, 29, 41, 45, 58, 64, 69, 77, 84, 87, 98, 113, 115, 138, 142, 162, 170, 174, 183, 188, 197, 239, 251, 284, 293, 350, 351, 353, 360, 364, 372], "ζ = 1/2": [12, 26, 32, 35, 41, 50, 50, 64, 66, 70, 81, 88, 94, 114, 120, 138, 142, 163, 168, 176, 183, 186, 195, 241, 246, 288, 288, 350, 351, 354, 358, 364, 373]}, "(0, 0, ζ)": {"ζ = 0": [0, 0, 0, 26, 40, 45, 55, 65, 68, 85, 86, 89, 105, 110, 115, 137, 139, 165, 167, 175, 183, 189, 191, 240, 254, 280, 281, 350, 351, 356, 362, 365, 366], "ζ = 1/4*": [6, 9, 18, 32, 41, 46, 51, 57, 64, 82, 91, 96, 104, 110, 113, 136, 138, 163, 168, 174, 182, 187, 193, 241, 252, 279, 282, 348, 353, 356, 361, 364, 367], "ζ = 1/2": [-8, 10, 17, 38, 40, 46, 49, 52, 60, 83, 97, 102, 103, 107, 113, 135, 138, 162, 166, 175, 182, 183, 194, 242, 249, 279, 283, 347, 354, 356, 361, 363, 367]}}, "density_of_states": {"bin_width_cm-1": 20, "percent_of_modes": [4, 8, 11, 7, 8, 7, 4, 3, 10, 8, 0, 0, 6, 2, 4, 0, 0, 11, 7], "percent_imaginary": 0.1}, "mean_frequency_cm-1": null, "zero_point_energy_meV_per_atom": null, "vibrational_entropy_J_per_K_mol_atoms": null, "isochoric_heat_capacity_J_per_K_mol_atoms": null}, "ground_state": {"method": "r²SCAN+rVV10", "program": "our DFT code", "energy_above_hull_meV_per_atom": 141, "magnetic_order": "none"}, "notes_on_the_results": {"notes": ["The force constants are from frozen waves at 8 distinct wavevectors, on a superlattice that is at least 14 Å across. One more wave was calculated, where the interpolation was imaginary. One further wave was calculated apart, and the interpolation doesn't use it.", "It isn't settled whether any mode is imaginary. The lowest calculated mode is 8i cm⁻¹ at q = (0, 0, 1/2). That mode's stiffness is within the calculation's noise of zero. It has 32% of its kinetic energy on Ba, 25% on Te, 23% on S and 20% on Au.", "The sums over the modes don't count as values, since they need every mode to be real, which is in doubt. With every imaginary mode taken as a real one of the same size, the sums over the zone give a mean frequency of 167 cm⁻¹, a zero-point energy of 31.0 meV per atom, and at 298 K an entropy of 39.4 and a heat capacity of 23.1 J/(K·mol of atoms). The lowest gap in the spectrum runs from 126 to 134 cm⁻¹.", "The dispersion's lines are in the reciprocal axes of the conventional cell, and run from Γ up to the wave that doubles the primitive cell. A point with * is interpolated, which is least sure for the lowest branches, and can make a real mode imaginary. At ζ = 0 the longitudinal modes have their shift for that direction. Here the interpolation may well make the lowest modes too soft."]}, "run_times": {"this_property": ["Our DFT code, r²SCAN+rVV10 single point, 199 runs: from 7 s (11 atoms, 96 k-points) to 3.9 min (88 atoms, 12 k-points) on 16 vCPUs, summing to 2.1 h.", "Our DFT code, r²SCAN DFPT permittivity and Born charges with their ground state (11 atoms, 48 k-points, further k-points of its own for the field's response): 38 s on 16 vCPUs (Intel Xeon).", "phonopy, phonon spectrum and thermal properties from given force constants (11 atoms): 11 s on 4 vCPUs (Intel Xeon).", "phonopy, phonon density of states from given force constants (11 atoms): 3 s on 4 vCPUs (AMD EPYC).", "phonopy, phonon dispersion from given force constants (11 atoms): 2 s on 4 vCPUs (AMD EPYC).", "Together these used 34 vCPU-hours."]}}